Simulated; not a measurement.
{"formula": "Na2ReO3", "space_group": "P6_3/mcm", "property": "relaxed structure and formation energy", "method": {"name": "r²SCAN", "program": "our DFT code", "known_error": "On oxides and halides in our tests, it missed measured formation enthalpies by 0.07 eV per atom and volumes by 1% on average. Its competing phases and elements may have used any of our builds. Put on one zero, their energies agreed within 0.13 meV per atom in nine of ten, but about one magnetic run in fifty ended in another state."}, "notes": ["A learned potential took the relaxation's first steps, and DFT finished it. No distortion of lower symmetry was looked for, except any that an order of spins or orbitals brings, so the crystal may be unstable against one.", "The values with spin–orbit coupling rest on a further run, with no atom moved. All the others leave it out. In our tests on six compounds, our DFT code and VASP differed by 0.01 eV per atom on average in the coupling's effect on the formation energy.", "The hull is built from a list of measured and predicted phases of these elements, in the same method. Most of those were relaxed by a learned potential and then loosely by DFT, which in a few left the potential's cell as it was.", "In our tests the cohesive energies of 22 transition metals missed by 0.4 eV per atom on average, and a compound carries its elements' errors in proportion.", "A label such as Na1 counts that element's sites, in the structure's order.", "The formation energy is relative to bcc Na, hcp Re and O₂ molecules.", "The relaxed crystal is itself among the listed phases, one from the Materials Project.", "The gap in r²SCAN is typically 20 to 30% too narrow, by our tests."], "values": {"formation_energy_eV_per_atom": -1.847, "energy_above_hull_meV_per_atom": 0, "cohesive_energy_eV_per_atom": 4.88, "band_gap_eV": 2.29, "gap_is_direct": false, "least_direct_gap_eV": 2.3, "density_g_per_cm3": 5.76, "volume_Å3_per_atom": 13.47, "magnetic_order": "none", "formation_energy_with_spin_orbit_eV_per_atom": -1.834, "band_gap_with_spin_orbit_eV": 2.22, "least_direct_gap_with_spin_orbit_eV": 2.22, "dimensions_of_bonding": 3, "is_polar": false, "nearest_neighbours_Å": {"Re–O": 1.81, "Na–O": 2.41}, "neighbours": {"Na1": "6 O at 2.43 Å [NaO₆ trigonal prism]", "Na2": "6 O at 2.41 Å [NaO₆ octahedron, angles 86 to 97°]", "Re": "3 O at 1.81 Å and 1 Re at 2.30 Å [ReO₃, with angles of 116°]", "O": "1 Re at 1.81 Å and 4 Na (2 at 2.41 and 2 at 2.43 Å)"}, "shortest_distances_of_other_pairs_Å": {"Na–Na": 3.03, "Na–Re": 3.4}, "lowest_mixture_of_other_formulas": [{"formula": "Na3ReO5", "space_group": "P3_121", "share_of_atoms": 0.643, "formation_energy_eV_per_atom": -1.944, "structure_is_from": "the Materials Project"}, {"formula": "Na5ReO6", "space_group": "C2/m", "share_of_atoms": 0.286, "formation_energy_eV_per_atom": -1.912, "structure_is_from": "the Materials Project"}, {"formula": "Re", "share_of_atoms": 0.071}], "energy_above_that_mixture_meV_per_atom": -51}, "structure": {"cell": {"a": 5.551, "c": 12.112}, "sites": [["Na", "4c", "1/3", "2/3", 0.25], ["Na", "4d", "1/3", "2/3", 0], ["Re", "4e", 0, 0, 0.1552], ["O", "12k", 0.3195, 0, 0.1235]], "relaxed_in": "r²SCAN", "before_relaxation": {"source": "a calculated one from the Materials Project", "space_group": "P6_3/mcm", "cell": {"a": 5.546, "c": 12.101}, "sites": [["Na", "4c", "1/3", "2/3", 0.25], ["Na", "4d", "1/3", "2/3", 0], ["Re", "4e", 0, 0, 0.1547], ["O", "12k", 0.3222, 0, 0.1235]]}}, "notes_on_the_results": {"notes": ["Through its 6 O, each Na shares faces with 2 Na, edges with 3 Na, and corners with 6 Na (Na–O–Na 131°) and 6 Re. Through its 3 O, Re shares corners with 12 Na.", "Learned potentials relaxed some other structures of this formula and put them higher, and DFT didn't calculate them. The nearest is in space group C2/m, and is estimated to lie about 130 meV per atom higher.", "No moments survive from a start with parallel spins.", "The band gap is indirect, from M to Γ. The least direct gap lies at M."]}, "run_times": {"relaxation_and_ground_state": ["The learned potential PET-MAD, first guess at the structure, which DFT may not use (24 atoms): 11 s on 4 vCPUs (Intel Xeon).", "Our DFT code, r²SCAN single point, 3 runs (24 atoms): from 7 s (32 k-points) to 23 s (32 k-points, spin-polarised) on 4 vCPUs (Intel Xeon), summing to 40 s.", "Our DFT code, r²SCAN relaxation (24 atoms, 32 k-points, 6 steps): 23 s on 4 vCPUs (Intel Xeon).", "Our DFT code, r²SCAN single point with band energies (24 atoms, 32 k-points, bands at 37 k-points): 11 s on 16 vCPUs (Intel Xeon).", "Our DFT code, r²SCAN single point with band energies (24 atoms, 32 k-points, bands at 8 k-points): 10 s on 4 vCPUs (Intel Xeon).", "Our DFT code, r²SCAN+SOC single point with band energies (24 atoms, 32 k-points, bands at 9 k-points): 14 s on 16 vCPUs (Intel Xeon).", "Together these used 12 vCPU-minutes."]}}